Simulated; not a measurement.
{"formula": "Na3AlH6", "space_group": "P2_1/c", "property": "lattice thermal conductivity", "of": {"temperature_K": 600}, "method": {"name": "the phonons' Boltzmann equation with three-phonon, four-phonon and isotope scattering, and wave-like tunnelling between branches, on forces from r²SCAN", "program": "The DFT code, phono3py 4.13 and FourPhonon 1.3, with our own scripts for the force constants", "known_error": "In our tests near 300 K, some in PBEsol, crystals that were too anharmonic for this method or had imaginary modes came out at 0.3 to 4 times the measured value."}, "notes": ["An element's sites are numbered in the order in which the structure lists them.", "Wavevectors q are in the reciprocal axes of the conventional cell.", "The remaining notes are on the crystal's structure and ground state.", "The gap in r²SCAN is typically 20 to 30% too narrow, by our tests."], "caution": "Some of these results are doubtful; see the notes after them.", "structure": {"cell": {"a": 5.312, "b": 5.503, "c": 9.297, "beta": 124.8}, "sites": [["Na", "2a", 0, 0, 0], ["Na", "4e", 0.2581, 0.0482, 0.7474], ["Al", "2d", 0.5, 0, 0.5], ["H", "4e", 0.1841, 0.045, 0.283], ["H", "4e", 0.2732, 0.6699, 0.0443], ["H", "4e", 0.3994, 0.2327, 0.0612]], "relaxed_in": "r²SCAN", "starting_structure": "a measured one, of the deuterated compound, from the Crystallography Open Database"}, "values": {"conductivity_W_per_m_K": null}, "ground_state": {"method": "r²SCAN", "program": "dft", "energy_above_hull_meV_per_atom": 0, "magnetic_order": "none"}, "notes_on_the_results": {"notes": ["The conductivity isn't settled, since in displacements as large as thermal motion's at 600 K the cubic forces are 30.8% of the harmonic ones, and we trust force constants of the lattice at rest only up to 30%. The fitted force constants give no imaginary phonon.", "Its phonons' widths are on average 16.7% of their frequencies, counting none as over 100%, where we trust this perturbation theory only up to 8%. Without four-phonon scattering, whose calculated rates are unsure once they are so high, the mean width would be 9.3%. The solution itself came to 1.61 W/(m K), as a mean over directions. That and the figures below may be far off, and count as no values. In our tests, crystals that were too anharmonic mostly came out at 0.4 to 0.9 times their measured conductivities, but CuI at 4 times. The force constants were fitted to the forces in 70 randomly displaced supercells, with Born charges found by perturbation theory with r²SCAN.", "By direction, the solution came to 1.54 W/(m K) along a, 1.61 along b and 1.67 along c.", "The heat capacity is 2.89 MJ/(m³ K). In displacements as large as classical thermal motion's, the cubic forces are 31% of the harmonic ones. The strongest bonds set that figure, which says little of a loosely held atom. Over all the modes, most of which carry little heat, the phonons' widths are on average 16.7% of their frequencies, and would be 9.3% without four-phonon scattering. Four-phonon collisions make 28% of the scattering of those that carry the heat.", "Half of the heat is carried by phonons below 62 cm⁻¹, and nine tenths below 193, in a spectrum that reaches 1591 and whose widest gap runs from 1035 to 1193. Half is carried by free paths of over 8.8 nm, in modes that hold 0.42% of the heat capacity. Half is carried by phonons that are faster than 3.3 km/s, and half by those that live longer than 1.8 ps. These medians follow whichever modes still carry the heat, so more scattering can raise them.", "By frequency, in steps of 100 cm⁻¹ from zero, the shares of the heat are 76, 15, 3, 0, 0, 0, 0 and 1%, with 4% above 800. By branch, counted from the lowest at each wavevector, the first 6 carry 24, 25, 26, 2, 2 and 1%, and the other 54 together 21%.", "These are the 8 modes with the largest shares of the heat on this mesh of 315 wavevectors, each with its number of equivalent wavevectors, its frequency, speed and lifetime, and their joint share: branch 3 at q = (0, 0, 1/5), ×2, 55 cm⁻¹, 6.3 km/s, 4.3 ps, 4.5%; branch 3 at q = (1/9, 0, −1/5), ×2, 52 cm⁻¹, 6.4 km/s, 3.9 ps, 4.0%; branch 3 at q = (0, 1/7, 0), ×2, 55 cm⁻¹, 6.0 km/s, 3.4 ps, 3.7%; branch 3 at q = (1/9, 1/7, −1/5), ×4, 71 cm⁻¹, 5.6 km/s, 2.0 ps, 2.9%; branch 3 at q = (1/9, 0, 0), ×2, 54 cm⁻¹, 6.2 km/s, 2.9 ps, 2.8%; branch 3 at q = (1/9, 1/7, 0), ×4, 79 cm⁻¹, 6.0 km/s, 1.6 ps, 2.8%; branch 2 at q = (0, 1/7, 1/5), ×4, 50 cm⁻¹, 3.9 km/s, 3.8 ps, 2.7%; branch 1 at q = (0, 1/7, 0), ×2, 30 cm⁻¹, 3.3 km/s, 8.1 ps, 2.6%. The modes nearest Γ also stand for the longer waves that the mesh misses, so their shares, and those of the lowest frequencies, depend on the mesh. The four-phonon rates are sampled at random, so the lifetime and share of a mode that is scattered mostly that way can be far off.", "It would be 23% higher without four-phonon scattering, the same with one isotope of each element, and the same by relaxation times. Tunnelling between modes gives 51% of it, or 0.83 W/(m K), which is left out of the shares of the heat above. Our own correction for the longest sound waves, which phono3py's mesh samples poorly, gives 10% of the conductivity. In grains of 100 nm, whose walls scatter every phonon, it is 1.53 W/(m K), or 95% as much. That includes 0.83 W/(m K) of tunnelling, which was calculated again with the walls' scattering added to the modes' widths. Of the heat in those grains, tunnelling aside, half is carried below 67 cm⁻¹ and nine tenths below 200, and the lowest three branches carry 72%. With tunnelling, the conductivity within such a grain is 1.46 W/(m K) along a, 1.52 along b and 1.58 along c. Tunnelling isn't calculated again for the mean values without four-phonon scattering and with one isotope of each element, but is held at 0.83 W/(m K).", "By the fitted force constants, the lowest optical mode at Γ is 109 cm⁻¹, moving the atoms mostly along c, with 83% of its kinetic energy on Na (71% on Na2 and 12% on Na1) and 15% on Al; and the lowest mode of the waves that double the cell, at q = (1/2, 0, 0), is 58 cm⁻¹, with 95% of its kinetic energy on Na (49% on Na2 and 46% on Na1). A mode can be low because its atoms are heavy, so these shares needn't show which atom is held most loosely.", "At 600 K its phonons are strongly damped. Heat then also shifts their frequencies, which is left out, and can change the value by a third or more. Hydrogen's zero-point motion is large, and its effect on the force constants is left out. In our test, r²SCAN gave LiH 1.5 times its measured conductivity, and NaH 3 times a pressed pellet's.", "A separate calculation of its harmonic spectrum, by frozen waves, found no imaginary mode at its own wavevectors."]}, "run_times": {"this_property": ["Drawing of randomly displaced supercells: 3 s on 4 vCPUs (AMD EPYC).", "r²SCAN single point, 74 runs: from 5 s (60 atoms, 12 k-points) to 18 s (100 atoms, 18 k-points) on 16 vCPUs (AMD EPYC), summing to 13 min.", "r²SCAN DFPT permittivity and Born charges with their ground state (20 atoms, 36 k-points, further k-points of its own for the field's response): 14 s on 16 vCPUs (AMD EPYC).", "phono3py and FourPhonon, phonon Boltzmann transport with three-phonon scattering and randomly sampled four-phonon processes, after a fit of force constants to given forces (20 atoms, 315 three-phonon q-points): 5.3 min on 16 vCPUs (AMD EPYC).", "Together these used 5.0 vCPU-hours."]}}